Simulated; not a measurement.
{"material": "WSi₂ on H-terminated diamond(001)", "family": "contacts to diamond", "design": {"semiconductor": "diamond", "face": "(001)", "contact": "WSi2", "termination": "H"}, "name": "WSi₂ on H-terminated diamond(001)", "semiconductor": "diamond", "semiconductor_face": "(001)", "contact": "WSi2", "contact_structure": "MoSi₂ type", "contact_space_group": "I4/mmm", "spin": "none, so any magnetic order is left out", "terminating_element": "H", "segregated_element": null, "method": "Periodic cells of alternating semiconductor and contact, each with two interfaces and its own orientation of the contact, which takes the strain. The learned potential PET-MAD chose each cell's endings and arrangement. Our DFT code then relaxed all but the semiconductor's middle in r²SCAN (PAW, 480 eV). A barrier joins r²SCAN's Fermi level to the bulk's HSE06 band edges through the electrostatic potential in that middle, with spin–orbit coupling in the valence edge. It and the interface energy are means of the cell's two interfaces. The interface energy is against the bulk semiconductor and the strained contact, whose strain energy is the learned potential's, at the chemical potentials given, which are in the middle of any range that is left free, and against the pure element for any added atoms. That with no reservoir has each cell at the potentials that favour it least, of those that the two crystals allow. A relaxation has settled once its forces are under 0.12 eV/Å and the next step promises under 0.03 eV, or once they are under 0.35 eV/Å and two steps have gained under 0.03 eV.", "check_against_measurements": {"summary": "This method failed its comparison with measurements on such contacts. Against published hole barriers of 38 contacts on bare or terminated diamond, it was 0.62 eV off (root mean square), and 0.31 eV too high on average. The difference between two contacts or terminations was 0.66 eV off, which ties with the 0.67 eV of predicting none. Compounds and interface energies are unchecked. That comparison came before terminated faces were made to keep their order, and a rerun of most of those cases was no better. The calculated gap is 5.30 eV, against a measured 5.47 (as quoted by Baumann and Nemanich, Journal of Applied Physics 83, 2072, 1998). So these values are this method's, and aren't known to be a real contact's.", "properties": {}}, "notes": ["with one cell, the barrier is that of the arrangement found, and another search could give a different one", "every interface is clean and at 0 K; the search lets the outer 3 to 4 Å of each crystal mix, which for a reactive metal can take up most or all of the contact, as that may be only 11 Å thick", "the search is short and can miss the lowest arrangement, and the barriers have no image lowering or band bending", "the k-mesh is shifted to leave out the zone's centre, so states at a band's very edge aren't sampled; a negative barrier means that the Fermi level lies in the band, and its size is rough", "VASP supplied the band edges' small steps from the k-mesh to the true extrema, and the spin–orbit shift", "each face has one terminating atom for each of its outer atoms, and the search favoured arrangements that keep that layer on it under the contact"], "caution": "Some of these results are doubtful; see the notes after them.", "electron_barrier_eV": 4.9, "hole_barrier_eV": 0.39, "hse06_band_gap_eV": 5.3, "interface_energy_J_per_m2": 2.85, "interface_energy_with_no_reservoir_J_per_m2": 2.85, "values_are": "means over the cells", "cells_without_a_result": 0, "barrier_standard_error_eV": 0.14, "barrier_standard_error_is": "from the 0.14 eV by which such a contact's cells usually scatter", "chemical_potentials_against_the_elements_eV": {"C": 0.0, "W": -0.47, "Si": -0.23}, "cells": [{"contact_face": "(001)", "contact_strains_percent": [-0.8, -0.8], "area_angstrom2": 50.7, "formula": "C184H16Si40W20", "electron_barrier_eV": 4.9, "hole_barrier_eV": 0.39, "interface_energy_J_per_m2": 2.85, "k_mesh": [4, 4, 1], "largest_force_eV_per_angstrom": 0.31, "relaxation_settled": true, "thickest_mixed_layer_angstrom": 0.0, "contact_atoms": 60, "contact_atoms_over_3.6_angstrom_from_the_semiconductors": 60, "structure_from_the_learned_potential": {"lattice_angstrom": [[5.035, 5.035, 0.0], [-5.035, 5.035, 0.0], [1.059, -1.406, 41.714]], "species": ["Si", "Si", "Si", "Si", "Si", "W", "W", "W", "W", "W", "Si", "Si", "Si", "Si", "Si", "H", "H", "H", "H", "H", "H", "H", "H", "C", "C", "C", "C", "C", "C", "C", "C", "C", "C", "C", "C", "C", "C", "C", "C", "C", "C", "C", "C", "C", "C", "C", "C", "C", "C", "C", "C", "C", "C", "C", "C", "C", "C", "C", "C", "C", "C", "C", "C", "C", "C", "C", "C", "C", "C", "C", "C", "C", "C", "C", "C", "C", "C", "C", "C", "C", "C", "C", "C", "C", "C", "C", "C", "C", "C", "C", "C", "C", "C", "C", "C", "C", "C", "C", "C", "C", "C", "C", "C", "C", "C", "C", "C", "C", "C", "C", "C", "C", "C", "C", "C", "C", "C", "C", "C", "C", "C", "C", "C", "C", "C", "C", "C", "C", "C", "C", "C", "C", "C", "C", "C", "C", "C", "C", "C", "C", "C", "C", "C", "C", "C", "C", "C", "C", "C", "C", "C", "C", "C", "C", "C", "C", "C", "C", "C", "C", "C", "C", "C", "C", "C", "C", "C", "C", "C", "C", "C", "C", "C", "C", "C", "C", "C", "C", "C", "C", "C", "C", "C", "C", "C", "C", "C", "C", "C", "C", "C", "C", "C", "C", "C", "C", "C", "C", "C", "C", "C", "C", "C", "C", "C", "C", "C", "H", "H", "H", "H", "H", "H", "H", "H", "Si", "Si", "Si", "Si", "Si", "W", "W", "W", "W", "W", "Si", "Si", "Si", "Si", "Si", "Si", "Si", "Si", "Si", "Si", "W", "W", "W", "W", "W", "Si", "Si", "Si", "Si", "Si", "Si", "Si", "Si", "Si", "Si", "W", "W", "W", "W", "W", "Si", "Si", "Si", "Si", "Si"], "cartesian_positions_angstrom": [[0.728, 1.137, -16.289], [1.735, 4.158, -16.289], [-0.279, 8.187, -16.288], [-1.287, 5.166, -16.285], [-2.294, 2.144, -16.286], [-0.281, 3.152, -15.035], [0.726, 6.175, -15.035], [-2.295, 7.182, -15.035], [-3.303, 4.159, -15.034], [3.748, 5.167, -15.033], [-0.278, 8.187, -13.755], [0.732, 1.14, -13.761], [1.734, 4.164, -13.759], [-1.284, 5.167, -13.746], [-2.291, 2.148, -13.752], [-2.519, 3.796, -10.718], [-0.004, 1.237, -10.715], [-2.523, 6.275, -10.717], [2.525, 6.273, -10.715], [-0.003, 3.79, -10.716], [2.522, 3.788, -10.712], [0.006, 6.282, -10.71], [-0.003, 8.832, -10.719], [-2.518, 4.228, -9.714], [-2.518, 5.844, -9.713], [0.0, 4.228, -9.714], [-0.002, 0.808, -9.711], [2.521, 5.842, -9.712], [0.002, 5.844, -9.71], [2.52, 4.226, -9.712], [-0.002, 9.263, -9.716], [1.262, 6.202, -8.902], [-1.259, 3.873, -8.904], [-1.258, 6.202, -8.903], [3.777, 6.202, -8.9], [1.259, 3.873, -8.904], [-3.778, 6.202, -8.902], [-3.778, 3.873, -8.904], [3.777, 3.873, -8.901], [-1.259, 2.519, -8.093], [1.26, 2.52, -8.091], [1.26, 7.555, -8.094], [-1.258, 7.555, -8.093], [1.258, 5.037, -7.915], [-1.259, 5.038, -7.914], [-3.776, 5.037, -7.913], [3.779, 5.038, -7.912], [2.519, 2.52, -7.167], [-0.0, 7.557, -7.168], [-2.517, 2.519, -7.168], [0.001, 2.518, -7.168], [2.518, 5.038, -7.066], [0.001, 5.039, -7.066], [-2.519, 5.038, -7.064], [0.002, 0.002, -7.064], [0.0, 6.311, -6.227], [2.516, 6.311, -6.226], [-2.517, 3.764, -6.225], [-2.515, 6.312, -6.226], [2.516, 3.763, -6.227], [-0.0, 3.765, -6.229], [-0.001, 8.8, -6.224], [0.001, 1.274, -6.226], [1.258, 6.31, -5.335], [-1.257, 6.31, -5.336], [1.257, 3.761, -5.337], [1.26, 1.273, -5.336], [-1.258, 3.762, -5.337], [-1.259, 1.272, -5.337], [1.259, 8.798, -5.336], [-1.26, 8.8, -5.337], [1.259, 5.036, -4.453], [-3.776, 5.035, -4.454], [3.776, 5.035, -4.452], [-1.258, 5.036, -4.454], [-1.259, 7.555, -4.443], [-1.258, 2.517, -4.444], [1.26, 7.554, -4.441], [1.259, 2.518, -4.443], [0.0, 0.0, -3.561], [0.0, 2.518, -3.561], [-2.518, 2.518, -3.561], [-2.518, 5.036, -3.561], [2.518, 2.518, -3.561], [2.518, 5.036, -3.561], [0.0, 5.036, -3.561], [0.0, 7.553, -3.561], [0.0, 1.259, -2.67], [0.0, 3.777, -2.67], [-2.518, 3.777, -2.67], [-2.518, 6.294, -2.67], [2.518, 3.777, -2.67], [2.518, 6.294, -2.67], [0.0, 6.294, -2.67], [0.0, 8.812, -2.67], [-3.777, 3.777, -1.78], [1.259, 1.259, -1.78], [-1.259, 1.259, -1.78], [-1.259, 3.777, -1.78], [-1.259, 6.294, -1.78], [3.777, 3.777, -1.78], [1.259, 3.777, -1.78], [1.259, 6.294, -1.78], [-3.777, 5.036, -0.89], [1.259, 2.518, -0.89], [-1.259, 2.518, -0.89], [-1.259, 5.036, -0.89], [-1.259, 7.553, -0.89], [3.777, 5.036, -0.89], [1.259, 5.036, -0.89], [1.259, 7.553, -0.89], [-2.518, 2.518, 0.0], [-2.518, 5.036, 0.0], [0.0, 0.0, 0.0], [0.0, 2.518, 0.0], [0.0, 5.036, 0.0], [0.0, 7.553, 0.0], [2.518, 2.518, 0.0], [2.518, 5.036, 0.0], [-2.518, 3.777, 0.89], [-2.518, 6.294, 0.89], [0.0, 1.259, 0.89], [0.0, 3.777, 0.89], [0.0, 6.294, 0.89], [0.0, 8.812, 0.89], [2.518, 3.777, 0.89], [2.518, 6.294, 0.89], [-1.259, 1.259, 1.78], [-1.259, 3.777, 1.78], [-3.777, 3.777, 1.78], [1.259, 1.259, 1.78], [1.259, 3.777, 1.78], [1.259, 6.294, 1.78], [-1.259, 6.294, 1.78], [3.777, 3.777, 1.78], [-1.259, 2.518, 2.67], [-1.259, 5.036, 2.67], [-3.777, 5.036, 2.67], [1.259, 2.518, 2.67], [1.259, 5.036, 2.67], [1.259, 7.553, 2.67], [-1.259, 7.553, 2.67], [3.777, 5.036, 2.67], [0.0, 0.0, 3.561], [0.0, 2.518, 3.561], [-2.518, 2.518, 3.561], [-2.518, 5.036, 3.561], [2.518, 2.518, 3.561], [2.518, 5.036, 3.561], [0.0, 5.036, 3.561], [0.0, 7.553, 3.561], [2.515, 6.295, 4.445], [-2.523, 6.293, 4.444], [-2.52, 3.777, 4.441], [2.514, 3.775, 4.44], [-0.005, 8.812, 4.454], [-0.002, 1.258, 4.457], [-0.001, 3.778, 4.453], [-0.005, 6.297, 4.454], [1.269, 6.295, 5.338], [-1.28, 6.296, 5.339], [-3.764, 3.78, 5.334], [-3.766, 6.295, 5.338], [-1.274, 3.774, 5.334], [1.27, 3.776, 5.332], [3.76, 6.294, 5.339], [3.756, 3.773, 5.335], [-1.278, 2.518, 6.227], [1.265, 5.034, 6.226], [1.27, 2.522, 6.224], [1.272, 7.556, 6.225], [-1.278, 7.555, 6.227], [-3.77, 5.035, 6.227], [3.758, 5.032, 6.226], [-1.282, 5.032, 6.222], [-0.01, 5.034, 7.061], [-0.004, 2.516, 7.062], [5.029, 5.037, 7.066], [-0.002, 7.555, 7.061], [-2.522, 7.556, 7.17], [-2.525, 5.035, 7.166], [2.512, 5.037, 7.168], [2.515, 7.554, 7.167], [-0.007, 3.775, 7.908], [-0.008, 6.294, 7.91], [-0.007, 8.813, 7.915], [-0.009, 1.262, 7.911], [2.51, 3.782, 8.092], [-2.524, 3.776, 8.094], [-2.524, 6.29, 8.092], [2.509, 6.298, 8.092], [1.159, 3.781, 8.897], [1.156, 6.295, 8.899], [1.157, 1.257, 8.899], [-1.173, 3.776, 8.899], [-1.175, 8.814, 8.904], [-1.175, 1.265, 8.901], [1.156, 8.812, 8.904], [-1.172, 6.294, 8.9], [0.8, 2.522, 9.707], [0.8, 5.037, 9.709], [0.8, 7.55, 9.713], [4.214, 5.04, 9.714], [-4.239, 5.038, 9.712], [-0.818, 2.52, 9.711], [-0.819, 7.548, 9.71], [-0.82, 5.033, 9.706], [3.784, 5.044, 10.72], [1.233, 5.032, 10.712], [1.233, 2.531, 10.708], [1.228, 7.549, 10.716], [-3.804, 5.039, 10.714], [-1.252, 7.55, 10.712], [-1.249, 2.525, 10.712], [-1.253, 5.029, 10.709], [-2.239, 2.754, 13.726], [-0.22, 8.795, 13.723], [0.78, 1.743, 13.734], [1.795, 4.767, 13.735], [-1.231, 5.776, 13.737], [-0.227, 3.758, 15.015], [0.781, 6.778, 15.016], [2.794, 2.751, 15.017], [3.801, 5.772, 15.016], [-3.248, 4.765, 15.017], [-0.227, 8.792, 16.26], [-2.241, 2.75, 16.262], [0.78, 1.743, 16.265], [1.787, 4.764, 16.265], [-1.234, 5.771, 16.266], [-3.25, 4.765, 17.575], [0.78, 6.782, 17.575], [-0.228, 3.759, 17.575], [3.8, 5.773, 17.575], [2.794, 2.752, 17.575], [0.777, 1.746, 18.887], [-0.23, 8.796, 18.887], [-1.237, 5.774, 18.887], [-2.244, 2.753, 18.887], [1.784, 4.767, 18.887], [-3.25, 4.767, 20.173], [0.779, 6.781, 20.173], [-0.228, 3.76, 20.173], [3.8, 5.774, 20.173], [2.793, 2.753, 20.173], [0.778, 1.746, 21.514], [-0.229, 8.795, 21.513], [-1.236, 5.774, 21.514], [-2.243, 2.753, 21.513], [1.785, 4.767, 21.514], [-0.231, 3.76, 22.804], [3.797, 5.774, 22.804], [2.79, 2.753, 22.804], [-3.253, 4.767, 22.804], [0.776, 6.782, 22.804], [0.777, 1.746, 24.11], [-0.23, 8.795, 24.11], [-1.236, 5.774, 24.11], [-2.243, 2.752, 24.11], [1.784, 4.767, 24.11]]}, "structure_relaxed_in_r2scan": {"lattice_angstrom": [[5.035, 5.035, 0.0], [-5.035, 5.035, 0.0], [1.059, -1.404, 41.682]], "species": ["Si", "Si", "Si", "Si", "Si", "W", "W", "W", "W", "W", "Si", "Si", "Si", "Si", "Si", "H", "H", "H", "H", "H", "H", "H", "H", "C", "C", "C", "C", "C", "C", "C", "C", "C", "C", "C", "C", "C", "C", "C", "C", "C", "C", "C", "C", "C", "C", "C", "C", "C", "C", "C", "C", "C", "C", "C", "C", "C", "C", "C", "C", "C", "C", "C", "C", "C", "C", "C", "C", "C", "C", "C", "C", "C", "C", "C", "C", "C", "C", "C", "C", "C", "C", "C", "C", "C", "C", "C", "C", "C", "C", "C", "C", "C", "C", "C", "C", "C", "C", "C", "C", "C", "C", "C", "C", "C", "C", "C", "C", "C", "C", "C", "C", "C", "C", "C", "C", "C", "C", "C", "C", "C", "C", "C", "C", "C", "C", "C", "C", "C", "C", "C", "C", "C", "C", "C", "C", "C", "C", "C", "C", "C", "C", "C", "C", "C", "C", "C", "C", "C", "C", "C", "C", "C", "C", "C", "C", "C", "C", "C", "C", "C", "C", "C", "C", "C", "C", "C", "C", "C", "C", "C", "C", "C", "C", "C", "C", "C", "C", "C", "C", "C", "C", "C", "C", "C", "C", "C", "C", "C", "C", "C", "C", "C", "C", "C", "C", "C", "C", "C", "C", "C", "C", "C", "C", "C", "C", "C", "C", "H", "H", "H", "H", "H", "H", "H", "H", "Si", "Si", "Si", "Si", "Si", "W", "W", "W", "W", "W", "Si", "Si", "Si", "Si", "Si", "Si", "Si", "Si", "Si", "Si", "W", "W", "W", "W", "W", "Si", "Si", "Si", "Si", "Si", "Si", "Si", "Si", "Si", "Si", "W", "W", "W", "W", "W", "Si", "Si", "Si", "Si", "Si"], "cartesian_positions_angstrom": [[0.727, 1.134, -16.286], [1.734, 4.156, -16.285], [-0.281, 8.184, -16.285], [-1.288, 5.163, -16.284], [-2.294, 2.142, -16.285], [-0.281, 3.148, -15.004], [0.727, 6.17, -15.005], [-2.295, 7.177, -15.004], [-3.302, 4.155, -15.004], [3.748, 5.163, -15.004], [-0.281, 8.182, -13.766], [0.726, 1.134, -13.769], [1.734, 4.157, -13.769], [-1.288, 5.162, -13.766], [-2.294, 2.142, -13.763], [-2.522, 3.802, -10.724], [-0.005, 1.231, -10.716], [-2.516, 6.272, -10.725], [2.519, 6.265, -10.731], [0.002, 3.805, -10.724], [2.518, 3.798, -10.733], [0.002, 6.274, -10.732], [-0.002, 8.83, -10.728], [-2.521, 4.225, -9.714], [-2.518, 5.847, -9.715], [-0.0, 4.227, -9.713], [-0.004, 0.806, -9.706], [2.518, 5.843, -9.72], [0.003, 5.851, -9.722], [2.519, 4.22, -9.722], [-0.002, 9.254, -9.717], [1.261, 6.203, -8.91], [-1.261, 3.866, -8.906], [-1.258, 6.204, -8.911], [3.771, 6.206, -8.904], [1.261, 3.866, -8.908], [-3.776, 6.206, -8.906], [-3.779, 3.864, -8.906], [3.775, 3.864, -8.908], [-1.26, 2.519, -8.097], [1.262, 2.518, -8.099], [1.253, 7.55, -8.1], [-1.258, 7.551, -8.103], [1.26, 5.036, -7.915], [-1.261, 5.036, -7.916], [-3.776, 5.035, -7.916], [3.776, 5.034, -7.916], [2.521, 2.518, -7.173], [-0.003, 7.553, -7.173], [-2.522, 2.517, -7.176], [0.002, 2.519, -7.176], [2.518, 5.038, -7.066], [-0.001, 5.038, -7.066], [-2.518, 5.036, -7.065], [-0.0, 0.002, -7.065], [0.001, 6.31, -6.224], [2.52, 6.31, -6.227], [-2.523, 3.762, -6.23], [-2.519, 6.309, -6.227], [2.52, 3.765, -6.228], [-0.001, 3.763, -6.228], [-0.0, 8.798, -6.228], [0.001, 1.276, -6.226], [1.262, 6.306, -5.34], [-1.26, 6.308, -5.341], [1.26, 3.764, -5.343], [1.259, 1.274, -5.339], [-1.262, 3.764, -5.344], [-1.258, 1.271, -5.339], [1.257, 8.796, -5.339], [-1.259, 8.797, -5.34], [1.259, 5.034, -4.453], [-3.776, 5.034, -4.453], [3.776, 5.034, -4.452], [-1.26, 5.035, -4.453], [-1.258, 7.552, -4.446], [-1.258, 2.519, -4.447], [1.258, 7.551, -4.446], [1.258, 2.52, -4.446], [0.0, 0.0, -3.561], [0.0, 2.518, -3.561], [-2.518, 2.518, -3.561], [-2.518, 5.036, -3.561], [2.518, 2.518, -3.561], [2.518, 5.036, -3.561], [0.0, 5.036, -3.561], [0.0, 7.553, -3.561], [0.0, 1.259, -2.67], [0.0, 3.777, -2.67], [-2.518, 3.777, -2.67], [-2.518, 6.294, -2.67], [2.518, 3.777, -2.67], [2.518, 6.294, -2.67], [0.0, 6.294, -2.67], [0.0, 8.812, -2.67], [-3.777, 3.777, -1.78], [1.259, 1.259, -1.78], [-1.259, 1.259, -1.78], [-1.259, 3.777, -1.78], [-1.259, 6.294, -1.78], [3.777, 3.777, -1.78], [1.259, 3.777, -1.78], [1.259, 6.294, -1.78], [-3.777, 5.036, -0.89], [1.259, 2.518, -0.89], [-1.259, 2.518, -0.89], [-1.259, 5.036, -0.89], [-1.259, 7.553, -0.89], [3.777, 5.036, -0.89], [1.259, 5.036, -0.89], [1.259, 7.553, -0.89], [-2.518, 2.518, 0.0], [-2.518, 5.036, 0.0], [0.0, 0.0, 0.0], [0.0, 2.518, 0.0], [0.0, 5.036, 0.0], [0.0, 7.553, 0.0], [2.518, 2.518, 0.0], [2.518, 5.036, 0.0], [-2.518, 3.777, 0.89], [-2.518, 6.294, 0.89], [0.0, 1.259, 0.89], [0.0, 3.777, 0.89], [0.0, 6.294, 0.89], [0.0, 8.812, 0.89], [2.518, 3.777, 0.89], [2.518, 6.294, 0.89], [-1.259, 1.259, 1.78], [-1.259, 3.777, 1.78], [-3.777, 3.777, 1.78], [1.259, 1.259, 1.78], [1.259, 3.777, 1.78], [1.259, 6.294, 1.78], [-1.259, 6.294, 1.78], [3.777, 3.777, 1.78], [-1.259, 2.518, 2.67], [-1.259, 5.036, 2.67], [-3.777, 5.036, 2.67], [1.259, 2.518, 2.67], [1.259, 5.036, 2.67], [1.259, 7.553, 2.67], [-1.259, 7.553, 2.67], [3.777, 5.036, 2.67], [0.0, 0.0, 3.561], [0.0, 2.518, 3.561], [-2.518, 2.518, 3.561], [-2.518, 5.036, 3.561], [2.518, 2.518, 3.561], [2.518, 5.036, 3.561], [0.0, 5.036, 3.561], [0.0, 7.553, 3.561], [2.513, 6.295, 4.449], [-2.525, 6.293, 4.449], [-2.525, 3.776, 4.446], [2.513, 3.777, 4.448], [-0.005, 8.812, 4.455], [-0.005, 1.259, 4.454], [-0.006, 3.776, 4.452], [-0.006, 6.295, 4.455], [1.267, 6.296, 5.344], [-1.278, 6.293, 5.345], [-3.768, 3.779, 5.344], [-3.77, 6.294, 5.345], [-1.28, 3.773, 5.339], [1.268, 3.779, 5.338], [3.758, 6.291, 5.345], [3.757, 3.774, 5.343], [-1.275, 2.518, 6.233], [1.268, 5.034, 6.229], [1.269, 2.522, 6.228], [1.271, 7.555, 6.234], [-1.278, 7.552, 6.235], [-3.767, 5.037, 6.234], [3.755, 5.032, 6.234], [-1.28, 5.031, 6.231], [-0.006, 5.035, 7.068], [-0.002, 2.518, 7.073], [5.03, 5.034, 7.069], [-0.004, 7.553, 7.073], [-2.525, 7.553, 7.179], [-2.522, 5.032, 7.18], [2.51, 5.03, 7.179], [2.516, 7.554, 7.182], [-0.004, 3.778, 7.923], [-0.004, 6.291, 7.92], [-0.005, 8.813, 7.926], [-0.005, 1.256, 7.921], [2.514, 3.773, 8.108], [-2.522, 3.776, 8.111], [-2.523, 6.294, 8.104], [2.515, 6.291, 8.106], [1.167, 3.776, 8.916], [1.168, 6.294, 8.914], [1.167, 1.256, 8.912], [-1.172, 3.773, 8.918], [-1.176, 8.814, 8.919], [-1.173, 1.259, 8.915], [1.167, 8.812, 8.922], [-1.176, 6.295, 8.91], [0.807, 2.514, 9.719], [0.807, 5.035, 9.722], [0.809, 7.55, 9.725], [4.214, 5.037, 9.731], [-4.227, 5.037, 9.724], [-0.816, 2.516, 9.732], [-0.816, 7.553, 9.725], [-0.817, 5.037, 9.722], [3.787, 5.037, 10.739], [1.224, 5.032, 10.735], [1.223, 2.519, 10.732], [1.23, 7.55, 10.737], [-3.805, 5.034, 10.735], [-1.236, 7.552, 10.737], [-1.24, 2.519, 10.743], [-1.237, 5.034, 10.734], [-2.244, 2.753, 13.739], [-0.228, 8.794, 13.743], [0.777, 1.746, 13.745], [1.787, 4.766, 13.742], [-1.236, 5.773, 13.745], [-0.229, 3.76, 14.982], [0.778, 6.78, 14.982], [2.792, 2.752, 14.982], [3.799, 5.774, 14.982], [-3.25, 4.766, 14.982], [-0.229, 8.795, 16.263], [-2.243, 2.752, 16.262], [0.778, 1.745, 16.264], [1.786, 4.766, 16.264], [-1.236, 5.774, 16.264], [-3.249, 4.765, 17.573], [0.78, 6.78, 17.573], [-0.228, 3.758, 17.573], [3.801, 5.773, 17.573], [2.794, 2.751, 17.573], [0.78, 1.744, 18.87], [-0.228, 8.794, 18.87], [-1.235, 5.772, 18.87], [-2.242, 2.751, 18.87], [1.786, 4.765, 18.87], [-3.249, 4.765, 20.157], [0.78, 6.78, 20.157], [-0.228, 3.758, 20.157], [3.801, 5.772, 20.157], [2.794, 2.751, 20.157], [0.78, 1.744, 21.504], [-0.227, 8.794, 21.504], [-1.234, 5.772, 21.504], [-2.241, 2.751, 21.504], [1.787, 4.765, 21.504], [-0.227, 3.758, 22.791], [3.801, 5.772, 22.791], [2.794, 2.751, 22.79], [-3.248, 4.765, 22.791], [0.78, 6.78, 22.791], [0.78, 1.744, 24.088], [-0.227, 8.794, 24.088], [-1.234, 5.773, 24.088], [-2.242, 2.751, 24.088], [1.787, 4.765, 24.088]]}}], "notes_on_the_results": {"notes": ["at hole barriers under 0.59 eV the Fermi level is inside r²SCAN's own valence band, whose holes may hold the barrier up"]}, "run_times": ["structure search with the learned potential PET-MAD (260 atoms): 1,733 s on 16 vCPUs (AMD EPYC).", "r²SCAN relaxation in our DFT code (260 atoms): 231 s on 16 vCPUs (AMD EPYC).", "r²SCAN single point in our DFT code (260 atoms): 468 s on 16 vCPUs (AMD EPYC)."]}